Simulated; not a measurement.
{"formula": "WO(P2O7)", "space_group": "C2/m", "property": "doping limits", "method": {"name": "r²SCAN+rVV10 supercells of the charged native defects, at one k-point, corrected for their size, and set against HSE06's band edges", "program": "VASP 6.6.1, with our DFT code for the band edges and the permittivity, and pydefect 0.10.1 for the correction", "known_error": "Where two crystals' limits differed by 0.75 eV or more, the one with the lower value had reached the higher measured carrier density in 26 of 26 p-type pairs, mostly against three oxides, and 36 of 47 n-type ones, and in wide gaps the limits can be too hopeful by 0.7 eV or more."}, "notes": ["A limit is the Fermi level at which the first of these native defects costs nothing, and says nothing of whether a dopant dissolves or is shallow.", "The remaining notes are on the crystal's structure and ground state.", "The gap in r²SCAN+rVV10 is typically 20 to 30% too narrow, by our tests."], "caution": "Some of these results are doubtful; see the notes after them.", "structure": {"cell": {"a": 15.392, "b": 5.148, "c": 6.901, "beta": 102.55}, "sites": [["W", "4i", 0.0996, 0, 0.2943], ["P", "4i", 0.3365, 0, 0.9531], ["P", "4i", 0.3406, 0, 0.3866], ["O", "4i", 0.0126, 0, 0.7554], ["O", "4i", 0.2424, 0, 0.3611], ["O", "4i", 0.24, 0, 0.8814], ["O", "4i", 0.3733, 0, 0.1872], ["O", "8j", 0.112, 0.2648, 0.1089], ["O", "8j", 0.1142, 0.2621, 0.5012]], "relaxed_in": "r²SCAN+rVV10", "starting_structure": "a calculated one from the Materials Project"}, "values": {"host_band_gap_eV": 3.59, "p_type_limit_above_valence_band_eV": 1.24, "n_type_limit_below_conduction_band_eV": -1.48, "growth_for_these_limits": "the best for each doping", "are_only_lower_bounds": true}, "ground_state": {"method": "r²SCAN+rVV10", "program": "our DFT code", "energy_above_hull_meV_per_atom": 0, "magnetic_order": "none"}, "notes_on_the_results": {"notes": ["The limits are from vacancies of W, P and O; the vacancy of a whole P₂O₇ ion; interstitial W, P and O; the antisites O on P, O on W, P on O, W on O, W on P and P on W. Of the sites of O, only three were calculated. Net charges are in brackets, with any spin. With its electrons paired, each is taken at its usual charges, or, if it has none, at growing charges of both signs, up to one that is too great for it, and beyond 4 only as far as its ions' full charges lead. Unpaired electrons are tried where one of those states has a level for them. A listed state needn't be the defect's stable one anywhere in the gap, and at a high charge may include carriers that the host traps beside it. No molecular ion was calculated as an interstitial. The supercell has 88 atoms, and its images lie 9.5 Å apart. There, at one mean-value k-point, away from Γ, VASP relaxed 139 defect structures with PBEsol, and then, with r²SCAN+rVV10, each defect's best at each charge that it held. A relaxation stops, often at its first step in the second functional, once it is predicted to gain under 4 meV more in the first or 8 meV in the second, and that gain is counted. One that runs out of steps may have up to 50 meV left. The size correction (after Kumagai and Oba) uses a static permittivity of 4.6 to 14.0 by axis.", "Aligned by the mean electrostatic potential, HSE06's valence-band top lies 0.76 eV below r²SCAN+rVV10's, and its conduction-band bottom 0.41 eV above r²SCAN+rVV10's, whose gap is 2.42 eV with the supercell's settings. These values leave out spin–orbit coupling, which hardly changes the ground state's gap. HSE06 can make a gap this wide too narrow, and both limits too hopeful. In our tests the limits were up to 0.7 eV too hopeful in main-group oxides and nitrides, and the gaps fell shortest in salts, while those of titanates and a tantalate were about right. The chemical potentials are bounded by the crystal's competing phases, calculated in our DFT code with r²SCAN+rVV10 at 0 K, and by O₂ at 1000 K and 1 bar, with free energies from CODATA and the NIST-JANAF tables. Any lower form of its own formula is ignored.", "p-type limit: 1.24 eV, counted from the valence-band top into the gap. With the Fermi level there, the O vacancy (2+) costs nothing. This is in the growth that favours p-type doping most, with chemical potentials, counted from the elements at 0 K, of −6.80 eV for W, −4.82 eV for P and −1.10 eV for O, in equilibrium with O₂ gas at 1000 K and 1 bar and solid P₂O₅ from the Materials Project.", "In that growth, with the Fermi level at the valence-band top, the formation energies, in the order in which the donors would pin it, are −2.48 eV for the O vacancy (2+), −2.04 eV for interstitial P (5+), −1.73 eV for interstitial W (5+, spin 1/2), −1.23 eV for P on O (5+), −0.73 eV for interstitial P (4+, spin 1/2), −0.61 eV for interstitial W (6+), −0.23 eV for P on O (4+, spin 1/2), 0.32 eV for W on O (7+, spin 1/2), 0.30 eV for W on P (+), 2.42 eV for W on O (6+), 1.87 eV for P on O (3+), 3.16 eV for W on O (5+, spin 1/2), 3.56 eV for W on O (4+), 4.95 eV for W on O (3+, spin 1/2), 7.83 eV for O on P (3+), 5.45 eV for P on O (2+, spin 1/2), 7.23 eV for O on P (2+, spin 1/2), 7.37 eV for W on O (2+), 6.77 eV for P on O (+), 8.34 eV for O on P (+), 9.07 eV for O on W (+, spin 3/2) and 9.78 eV for W on O (+, spin 1/2). Where a defect costs more at a greater charge, by these energies it never takes that charge with the Fermi level in the gap. For the P₂O₇ vacancy (4+), P on O (7+) and W on O (8+) there is only a rough estimate from PBEsol, by which each would pin the Fermi level later. Around the O vacancy (2+), one O atom nearby moves 1.2 Å, to lie between two empty sites, and then has 1 W at 1.68 Å, while one other O atom moves 0.7 Å.", "n-type limit: −1.48 eV, counted from the conduction-band bottom into the gap, and so inside the band. Only with the Fermi level there would interstitial O (2−) and the P vacancy (5−) cost nothing. This is in the growth that favours n-type doping most, with chemical potentials, counted from the elements at 0 K, of −1.52 eV for W, −0.42 eV for P and −2.86 eV for O, in equilibrium with solid P₂O₅ from the Materials Project and solid WPO₅ from the Materials Project.", "In that growth, with the Fermi level at the conduction-band bottom, the formation energies, in the order in which the acceptors would pin it, are 2.96 eV for interstitial O (2−), 7.43 eV for the P vacancy (5−), 8.76 eV for the P vacancy (4−, spin 1/2), 2.36 eV for P on W (−), 13.85 eV for O on P (5−), 2.78 eV for P on O (−), 12.00 eV for the W vacancy (4−, spin 1), 12.43 eV for O on P (4−, spin 1/2), 12.76 eV for O on W (4−, spin 1), 9.88 eV for O on P (3−, spin 1), 11.42 eV for the W vacancy (3−, spin 3/2), 12.57 eV for O on W (3−, spin 1/2), 4.36 eV for interstitial O (−, spin 1/2), 4.41 eV for W on O (−, spin 1/2), 10.93 eV for O on P (2−, spin 1/2), 11.16 eV for the W vacancy (2−), 13.49 eV for O on W (2−), 11.90 eV for the W vacancy (−, spin 1/2), 13.01 eV for O on P (−) and 15.37 eV for O on W (−, spin 1/2). Where a defect costs more at a greater charge, by these energies it never takes that charge with the Fermi level in the gap. Interstitial O (2−) has 2 P at 1.55 to 1.70 Å, and one P atom has moved 0.7 Å towards it.", "O on W (2+) is left out, since it doesn't hold that charge here, and takes electrons from the valence band or from distant atoms. The W vacancy (6−), the W vacancy (5−), O on P (7−), O on P (6−), O on W (6−), O on W (5−), P on O (3−), P on O (2−) and W on O (2−) are left out, since each doesn't hold that charge here, and gives electrons to the conduction band or to distant atoms. Whether a defect holds a charge was tested only in PBEsol or r²SCAN, so a state that is left out might be held with the Fermi level between r²SCAN's band edge and HSE06's. The n-type limit lies beyond r²SCAN's own band edge, so such a state could pin the Fermi level sooner. One of the runs for each of the W vacancy (4−, spin 1) and O on P (3−, spin 1) gave no usable energy, so a cheaper form may have been missed. Far inside a band, a charge state that wasn't calculated can form first. So may one that the defect doesn't hold at the band's edge. Such a limit can therefore be too hopeful, by up to about 1 eV.", "A self-trapped electron in the perfect crystal, which isn't counted here, costs nothing with the Fermi level 0.41 eV below the conduction-band bottom, so by this method it pins the Fermi level there first."]}, "run_times": {"this_property": ["Our DFT code, r²SCAN single point (22 atoms, 48 k-points): 15 s on 4 vCPUs (AMD EPYC).", "Our DFT code, r²SCAN single point (22 atoms, 144 k-points): 9 s on 16 vCPUs (AMD EPYC).", "Our DFT code, r²SCAN single point with band energies, 2 runs (22 atoms, 48 k-points): 7 s (bands at 38 k-points) and 10 s (bands at 78 k-points) on 16 vCPUs (AMD EPYC).", "Our DFT code, HSE06 single point with band energies (22 atoms, 48 k-points, bands at 2 k-points): 2.2 min on 16 vCPUs (AMD EPYC).", "Our DFT code, r²SCAN single point with band energies (22 atoms, 100 k-points, bands at 4 k-points): 8 s on 16 vCPUs (AMD EPYC).", "Our DFT code, r²SCAN DFPT Γ-point phonons, permittivity and Born charges with their ground state (22 atoms, 72 k-points, further k-points of its own for the field's response): 71 s on 16 vCPUs (AMD EPYC).", "pydefect, finite-size charge corrections, 183 runs: 2 to 4 s each on 4 vCPUs, summing to 8.9 min.", "Its runs, timed or not, include those on the perfect crystal, and any on an element, but not those behind its hull of competing phases."]}}